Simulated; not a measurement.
{"formula": "Sc13Ga2", "space_group": "P-1", "property": "electric field gradients and quadrupole couplings", "method": {"name": "r²SCAN", "program": "dft", "known_error": "In our tests on 74 crystals, none a known magnet or with a U, 83 quadrupole couplings lay typically 10% from the measured ones, but small ones can be far off, and in four salts with nearly degenerate d orbitals Fe's Mössbauer splittings were mostly 1.6 to 3 times too large."}, "notes": ["The gradients are for atoms at rest. Vzz is the tensor's principal value of largest size. A coupling is the size of eQVzz/h, for the isotope's tabulated quadrupole moment Q (Stone, IAEA, INDC(NDS)-0833, 2021). A site's number counts its element's sites in the structure's order."], "caution": "Some of these results are doubtful; see the notes after them.", "values": {"sites": {"Sc1": {"Vzz_1e21_V_per_m2": 3.71, "asymmetry": 0.29, "isotope": "45Sc", "quadrupole_coupling_size_MHz": 19.8, "highest_NQR_line_MHz": 4.2}, "Sc2": {"Vzz_1e21_V_per_m2": 2.58, "asymmetry": 0.7, "isotope": "45Sc", "quadrupole_coupling_size_MHz": 13.7, "highest_NQR_line_MHz": 2.78}, "Sc3": {"Vzz_1e21_V_per_m2": 2.04, "asymmetry": 0.94, "isotope": "45Sc", "quadrupole_coupling_size_MHz": 10.8, "highest_NQR_line_MHz": 2.1}, "Sc4": {"Vzz_1e21_V_per_m2": -2.54, "asymmetry": 0.39, "isotope": "45Sc", "quadrupole_coupling_size_MHz": 13.5, "highest_NQR_line_MHz": 2.85}, "Sc5": {"Vzz_1e21_V_per_m2": -1.89, "asymmetry": 0.34, "isotope": "45Sc", "quadrupole_coupling_size_MHz": 10.1, "highest_NQR_line_MHz": 2.13}, "Sc6": {"Vzz_1e21_V_per_m2": -2.43, "asymmetry": 0.61, "isotope": "45Sc", "quadrupole_coupling_size_MHz": 12.9, "highest_NQR_line_MHz": 2.66}, "Sc7": {"Vzz_1e21_V_per_m2": -2.24, "asymmetry": 0.83, "isotope": "45Sc", "quadrupole_coupling_size_MHz": 11.9, "highest_NQR_line_MHz": 2.37}, "Ga": {"Vzz_1e21_V_per_m2": -2.57, "asymmetry": 0.32, "isotope": "69Ga", "quadrupole_coupling_size_MHz": 10.6, "highest_NQR_line_MHz": 5.41}}}, "structure": {"cell": {"a": 6.103, "b": 7.802, "c": 8.349, "alpha": 63.91, "beta": 89.32, "gamma": 79.74}, "sites": [["Sc", "1a", 0, 0, 0], ["Sc", "2i", 0.0369, 0.5039, 0.6999], ["Sc", "2i", 0.2311, 0.0076, 0.5768], ["Sc", "2i", 0.2539, 0.2036, 0.1595], ["Sc", "2i", 0.2755, 0.6457, 0.9653], ["Sc", "2i", 0.4415, 0.1709, 0.8191], ["Sc", "2i", 0.4756, 0.3952, 0.383], ["Ga", "2i", 0.1609, 0.7765, 0.3557]], "relaxed_in": "r²SCAN", "starting_structure": "a calculated one from the Alexandria database"}, "ground_state": {"method": "r²SCAN", "program": "dft", "energy_above_hull_meV_per_atom": 104, "magnetic_order": "ferrimagnetic", "kind_of_order_is_decided_in_this_method": false}, "notes_on_the_results": {"notes": ["By Löwdin's projections, Ga's p orbital along the axis of Vzz holds 1.03 electrons, and the two across it 1.01 each on average. These counts move charge from anions to cations, so they compare only between sites with like neighbours, and to about 0.03 electron. In our tests an imbalance of under 0.2 electron followed the gradient poorly.", "At Sc1, Sc2, Sc3, Sc4, Sc5, Sc6 and Sc7, a coarser mesh of k-points may change the gradient by up to a quarter, or by 0.04 × 10²¹ V/m² where it is small.", "The gradients are those of the magnetic state, whose order, uneven filling of the orbitals or slight distortion can give a site a gradient or an asymmetry that the structure's symmetry forbids. Where it makes a site's atoms differ, the largest is given. Vzz runs from −2.57 to −2.46 at Ga and from −1.89 to −1.80 at Sc5. An NQR line leaves out the hyperfine field of that order, which would split it.", "Where the asymmetry is near 1, Vzz's sign and axis say little.", "The remaining notes are on the crystal's structure and ground state.", "The magnetic order is undecided, since the lowest states are too close to rank with confidence. DFT often gives a metal weak moments that the real one lacks, so this one's may not be real."]}, "run_times": {"this_property": ["r²SCAN single point with electric field gradients, 2 runs (15 atoms, spin-polarised): 7.0 min (280 k-points) and 13 min (576 k-points) on 16 vCPUs (Intel Xeon).", "r²SCAN single point (15 atoms, 280 k-points, spin-polarised): 4.2 min on 16 vCPUs (AMD EPYC).", "Together these used 6.4 vCPU-hours."]}}